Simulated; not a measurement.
{"formula": "AgAlTeSe", "space_group": "Cc", "property": "relaxed structure and formation energy", "method": {"name": "r²SCAN+rVV10", "program": "dft", "known_error": "On compounds with a large volume per atom in our tests, it missed measured formation enthalpies by 0.06 eV per atom and volumes by 1.7% on average. Its competing phases and elements may have used any of our builds. Put on one zero, their energies agreed within 0.13 meV per atom in nine of ten, but about one magnetic run in fifty ended in another state."}, "notes": ["A learned potential took the relaxation's first steps, and DFT finished it. No distortion of lower symmetry was looked for, except any that an order of spins or orbitals brings, so the crystal may be unstable against one.", "The values with spin–orbit coupling rest on a further run, with no atom moved. All the others leave it out.", "The hull is built from a list of measured and predicted phases of these elements, in the same method. Most of those were relaxed by a learned potential and then loosely by DFT, which in a few left the potential's cell as it was.", "In our tests the cohesive energies of 22 transition metals missed by 0.4 eV per atom on average, and a compound carries its elements' errors in proportion.", "The formation energy is relative to fcc Ag, fcc Al, trigonal Te and trigonal Se.", "Our list of phases has no other structure of this formula, so none was compared.", "r²SCAN+rVV10 puts Cu's and Ag's filled d levels too high, so such a compound's gap is typically 0.6 to 1.1 eV too narrow, and can close."], "structure": {"cell": {"a": 8.705, "b": 8.71, "c": 7.09, "beta": 126.13}, "sites": [["Ag", "4a", 0, 0.1357, 0], ["Al", "4a", 0.023, 0.3859, 0.4986], ["Te", "4a", 0.1528, 0.1362, 0.7495], ["Se", "4a", 0.1247, 0.3927, 0.2487]], "relaxed_in": "r²SCAN+rVV10", "before_relaxation": {"source": "a calculated one from the Open Quantum Materials Database", "space_group": "Cc", "cell": {"a": 8.814, "b": 8.821, "c": 7.17, "beta": 126.51}, "sites": [["Ag", "4a", 0, 0.1332, 0], ["Al", "4a", 0.0207, 0.3876, 0.4993], ["Te", "4a", 0.1499, 0.1377, 0.7495], ["Se", "4a", 0.1222, 0.3908, 0.2494]]}}, "values": {"formation_energy_eV_per_atom": -0.543, "energy_above_hull_meV_per_atom": 25, "cohesive_energy_eV_per_atom": 3.57, "band_gap_eV": 1.67, "gap_is_direct": true, "least_direct_gap_eV": 1.67, "density_g_per_cm3": 5.22, "volume_Å3_per_atom": 27.14, "magnetic_order": "none", "formation_energy_with_spin_orbit_eV_per_atom": -0.537, "band_gap_with_spin_orbit_eV": 1.59, "least_direct_gap_with_spin_orbit_eV": 1.59, "dimensions_of_bonding": 3, "is_polar": true, "nearest_neighbours_Å": {"Al–Se": 2.4, "Al–Te": 2.61, "Ag–Se": 2.65}, "neighbours": {"Ag": "2 Se at 2.65 Å and 2 Te at 2.78 Å [AgSe₂Te₂ tetrahedron, angles 100 to 116°]", "Al": "2 Se at 2.40 and 2.41 Å and 2 Te at 2.61 Å [AlSe₂Te₂ tetrahedron, angles 105 to 113°]", "Te": "2 Al at 2.61 Å and 2 Ag at 2.78 Å", "Se": "2 Al at 2.40 and 2.41 Å (115° apart) and 2 Ag at 2.65 Å"}, "lowest_mixture_of_other_formulas": [{"formula": "Al2Se3", "space_group": "Pnma", "share_of_atoms": 0.417, "formation_energy_eV_per_atom": -0.996, "structure_is_by_analogy": true}, {"formula": "AgAlTe2", "space_group": "I-42d", "share_of_atoms": 0.333, "formation_energy_eV_per_atom": -0.398, "structure_is_from": "the Materials Project"}, {"formula": "Ag2Te", "space_group": "P2_1/c", "share_of_atoms": 0.25, "formation_energy_eV_per_atom": -0.081, "structure_is_from": "the Materials Project"}], "energy_above_that_mixture_meV_per_atom": 25}, "notes_on_the_results": {"notes": ["Through its 2 Te and 2 Se, Ag shares corners with 4 Ag (Ag–Se/Te–Ag 100 to 103°) and 8 Al. Through its 2 Te and 2 Se, Al shares corners with 8 Ag and 4 Al (Al–Se/Te–Al 113 to 115°).", "The Al₂Se₃ in the mixture lies 5 meV per atom below a measured form, which is in space group Cc (COD 2310488).", "No moments survive from a start with parallel spins.", "The band gap is direct, at Γ."]}, "run_times": {"relaxation_and_ground_state": ["The learned potential PET-MAD, first guess at the structure, which DFT may not use (8 atoms): 12 s on 4 vCPUs (AMD EPYC).", "r²SCAN+rVV10 single point, 3 runs (8 atoms): from 8 s (32 k-points) to 20 s (180 k-points) on 4 vCPUs (AMD EPYC), summing to 43 s.", "r²SCAN+rVV10 relaxation (8 atoms, 48 k-points, 5 steps): 17 s on 4 vCPUs (AMD EPYC).", "r²SCAN+rVV10 single point with band energies (8 atoms, 48 k-points, bands at 106 k-points): 10 s on 16 vCPUs (AMD EPYC).", "r²SCAN+rVV10 single point with band energies (8 atoms, 48 k-points, bands at 5 k-points): 8 s on 4 vCPUs (AMD EPYC).", "r²SCAN+rVV10+SOC single point with band energies (8 atoms, 32 k-points, bands at 10 k-points): 13 s on 16 vCPUs (AMD EPYC).", "Together these used 11 vCPU-minutes."]}}